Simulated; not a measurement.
{"step": "CH3CH(CH2)CH3* → CH3C(CH2)CH3* + H*", "abbreviations": {"CH3CH(CH2)CH3": "isobutyl, C4H9"}, "face": "NiAl(100)", "about": "Part of a network of reactions for the thermal atomic layer deposition of NiAl on itself. The slab was cut from the crystal at rev-vdW-DF2's lattice (a = 2.881 Å), and is 8.6 Å thick, with its lowest 57% of atoms held and Al outermost. In rev-vdW-DF2 its surface energy is 26% above that of the lowest face that was tried, (110), at chemical potentials midway between those of the film's equilibria with its two neighbouring solids. In rev-vdW-DF2's tests of this slab with Cl, CO and an adatom, a finer k-mesh than the energies' moved an energy of adsorption by up to 0.02 eV (1.4%), a wider cell (where the site was the same) by 0.007 eV (0.4%), and more held layers by 0.03 eV (1.9%), where the percentages are of those energies' mean size.", "method": "Plane-wave PAW DFT in our DFT code. rev-vdW-DF2 made the structures and vibrations, from starts that learned potentials proposed, and r²SCAN+rVV10, optB88-vdW and RPBE are single points on those structures. optB88-vdW is close kin to rev-vdW-DF2, so their agreement shows little, and RPBE has no dispersion, so it binds large fragments too weakly. A star marks what is adsorbed. Each fragment is alone in its cell on a clean face, where a film that grows is crowded and rough. Energies are electronic, with no zero-point energy unless they say so. The slab is Al48Ni36, with its lowest 48 atoms held, in a cell of 1.00 nm² by 27.5 Å, with a dipole correction. Its k-mesh is 2×2 shifted for structures and 3×3 shifted for energies, which are extrapolated from a Gaussian smearing of 0.2 eV. Each energy had a search for lower electronic states. rev-vdW-DF2's also tested for a magnet, and the other methods have spin only where it found one. Wavenumbers are with the slab held still, so by the reduced mass the stretch of a bond to one of its atoms is too low, by up to about half where that atom is much the lighter. Reactants and products are each at their lowest found, and apart, from runs that aren't among those timed here. Atoms count as bonded within 1.22 times the sum of their covalent radii plus 0.1 Å, and hollows of different stacking aren't told apart.", "search": "The learned potential PET-MAD began 18 scans and 40 guesses with the bonds half made, and refined the lowest, which it also tried at 24 other places. Another learned potential climbed from 32 copies of the lowest tops. DFT tried 1 of the lowest paths, and a lower one may exist. Moves between sites and conformers are taken to be faster than the step. One calculator jumped between all these structures, which is the likely cause of any warning on its trajectory's energy.", "known_errors": ["Against 15 barriers of small molecules on Ru, Rh, Ir and NiAl, derived from measurements (three are those of functionals that match molecular beams, one of them RPBE), the mean absolute error was 0.41 eV (46% of the mean size) in rev-vdW-DF2, 0.50 (55%) in r²SCAN+rVV10, 0.35 (39%) in optB88-vdW and 0.16 (18%) in RPBE. On average rev-vdW-DF2 put the 7 from the gas 0.56 eV (77%) too low, the 5 splittings on the surface 0.29 eV (31%) too low and the 3 recombinations 0.28 eV (22%) too high. In rev-vdW-DF2, 29 differences between them of over 0.2 eV (0.87 on average) were 58% off, and 86% had the right sign. So rev-vdW-DF2 missed our pass mark (0.2 eV and 25%, with differences under 50% off and 85% right in sign). RPBE met it. Trends between faces are barely tested. No measured case had a halogen, a precursor or a large ligand, or was on Mo or a silicide.", "A random 162 steps were searched again on PET-MAD alone, about three times as hard and from another seed. In rev-vdW-DF2 its top was over 0.1 eV lower (about 14% of a typical barrier) in 24, and that much higher in 11. Only 10 of the lower ones were converged saddles that lead to the products, and those were at most 0.5 eV lower.", "As a test of the program alone, VASP made r²SCAN+rVV10 single points on the same structures for 1099 steps of smaller fragments without spin. Its barriers differed from our DFT code's by a mean 0.004 eV (0.6% of their mean size), and by at most 0.03."], "outcome": "The top is a saddle that was converged on DFT's forces, with a negative curvature along its mode. DFT relaxations from its two sides gave the structures before and after it. Those could stop at 0.05 eV/Å, so either may be a shelf and no true minimum.", "top_above_the_reactants_eV": {"rev-vdW-DF2": 0.74, "r²SCAN+rVV10": 0.78, "optB88-vdW": 0.73, "RPBE": 0.82, "range": "0.09 eV, 12% of their mean size (0.05 eV without RPBE)"}, "reaction_energy_eV": {"rev-vdW-DF2": -0.3, "r²SCAN+rVV10": -0.28, "optB88-vdW": -0.36, "RPBE": -0.08, "range": "0.28 eV, 110% of their mean size (0.08 eV without RPBE)", "signs": "agree"}, "rates": {"about": "By transition-state theory, at kT/h over the highest in free energy of the top and the two sides, with no tunnelling, diffusion or count of equivalent paths. Where two fragments meet, a constant is per site, and is to be multiplied by both coverages. The adsorbate's atoms vibrate harmonically on a rigid slab, with imaginary modes and those under 50 cm⁻¹ raised to that, which understates the entropy of what is loosely bound.", "°C": [200, 300, 400], "forward": {"rev-vdW-DF2_zero_point_change_to_the_top_eV": -0.14, "rev-vdW-DF2_prefactor_over_the_top_at_300_°C_per_s": "4.5e+12", "log10_rate_constant_per_s": {"rev-vdW-DF2": [6.1, 7.4, 8.2], "r²SCAN+rVV10": [5.7, 7.0, 7.9], "optB88-vdW": [6.2, 7.4, 8.3], "RPBE": [5.3, 6.7, 7.6], "range": [0.9, 0.7, 0.7], "range_without_RPBE": [0.5, 0.4, 0.4]}}, "backward": {"rev-vdW-DF2_zero_point_change_to_the_top_eV": 0.01, "rev-vdW-DF2_prefactor_over_the_top_at_300_°C_per_s": "1.8e+13", "log10_rate_constant_per_s": {"rev-vdW-DF2": [2.0, 4.0, 5.4], "r²SCAN+rVV10": [1.8, 3.8, 5.2], "optB88-vdW": [1.4, 3.5, 5.0], "RPBE": [3.5, 5.2, 6.4], "range": [2.1, 1.7, 1.4], "range_without_RPBE": [0.6, 0.5, 0.4]}}}, "in_rev-vdW-DF2": {"apart": {"CH3CH(CH2)CH3*": "C to 1 Al", "CH3C(CH2)CH3*": "C to 1 Al (×2)", "H*": "H to 1 Al"}, "along_the_path": {"before": {"eV_against_the_top_on_the_structures_mesh": -0.74, "parting_C4–H5_Å": 1.15, "bonded": "C to 1 Al"}, "top": {"eV_against_the_top_on_the_structures_mesh": 0.0, "parting_C4–H5_Å": 2.0, "bonded": "C to 1 Al; H to 1 Al"}, "after": {"eV_against_the_top_on_the_structures_mesh": -0.05, "parting_C4–H5_Å": 2.61, "bonded": "C to 1 Al; H to 1 Al"}}, "at_the_top": {"bonds_to_the_slab_Å": {"C1–Al(s)": [2.18], "H5–Al(s)": [1.63]}, "own_bonds_Å": {"C1–C4": 1.41, "C4–C6": 1.49, "C4–C10": 1.49}, "bader_charge_e": -0.9, "bader_charges_e": {"C1": -0.47, "C4": 0.02, "C6": 0.02, "C10": 0.02}, "work_function_eV": {"clean": 4.22, "with_it": 3.48}, "largest_move_of_a_slab_atom_Å": 0.13, "wavenumbers_cm-1": "253i 56 89 105 147 151 199 201 334 398 402 525 610 705 798 829 890 966 1005 1015 1034 1278 1310 1337 1349 1405 1406 1420 1434 1464 1671 2897 2900 2942 2944 2957 3021 3024 3040", "structure_Å": "C1 0.00 0.00 2.30; H2 1.10 -0.01 2.38; H3 -0.43 1.01 2.38; C4 -0.68 -1.02 2.99; H5 -1.52 -2.29 1.69; C6 0.09 -2.19 3.52; H7 -0.55 -3.05 3.74; H8 0.89 -2.49 2.82; H9 0.59 -1.88 4.46; C10 -2.05 -0.76 3.52; H11 -1.96 -0.18 4.46; H12 -2.64 -0.15 2.82; H13 -2.60 -1.69 3.74; Al(s) -0.06 -0.09 0.12; Al(s) -1.67 -2.51 0.08"}}, "run_times": ["a search for a fragment's poses with the learned potential PET-MAD (97 atoms): 606 s on 16 vCPUs (AMD EPYC).", "a search for a step's saddles with the learned potential PET-MAD (97 atoms): 817 s on 16 vCPUs (Intel Xeon).", "rev-vdW-DF2 search for a saddle and its ends in our DFT code, with the learned potential PET-MAD choosing the steps (97 atoms): 325 s on 16 vCPUs (AMD EPYC).", "rev-vdW-DF2 relaxation of a slab in our DFT code (84 atoms): 53 s on 16 vCPUs (Intel Xeon).", "rev-vdW-DF2 single point on a slab in our DFT code, with a search for lower electronic states, 3 runs (84 to 97 atoms): 37 to 400 s each on 16 vCPUs (AMD EPYC, Intel Xeon).", "r²SCAN+rVV10 single point on a slab in our DFT code, with a search for lower electronic states, 2 runs (84 to 97 atoms): 130 to 423 s each on 16 vCPUs (AMD EPYC, Intel Xeon).", "optB88-vdW single point on a slab in our DFT code, with a search for lower electronic states, 2 runs (84 to 97 atoms): 57 to 73 s each on 16 vCPUs (Intel Xeon).", "RPBE single point on a slab in our DFT code, with a search for lower electronic states, 2 runs (84 to 97 atoms): 44 to 82 s each on 16 vCPUs (Intel Xeon).", "searches for saddles and their ends with a learned potential, and not DFT (97 atoms): 28 s on one shared H100.", "rev-vdW-DF2 force constants of an adsorbate by finite differences in our DFT code, 3 runs (97 atoms): 344 to 618 s each on 16 vCPUs (AMD EPYC, Intel Xeon)."]}